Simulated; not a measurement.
{"material": "amorphous B₀.₇Hf₀.₃O₁.₆₅ on GaN", "family": "amorphous insulators on GaN and silicon carbide", "design": {"channel": "GaN", "host": "B", "guest": "Hf", "share": 0.3, "nitrogen": 0}, "what": "one periodic stack of amorphous B₀.₇Hf₀.₃O₁.₆₅ and GaN(0001), with two interfaces", "formula": "Ga120Hf14B32H18N120O85", "method": "Quenched from the melt with the learned potential PET-MAD, and partly relaxed in r²SCAN with the channel's inner planes held. The barriers use this stack's line-up, HSE06 edges for the channel, and dielectric-dependent PBE0 edges for the vibrating glass. The channel is two mirrored halves, whose backs are capped with hydrogen and face each other across a gap.", "check_against_measurements": {"summary": "Barriers for holes were compared with 18 photoemission values from three groups, mostly of simple oxides on GaN. A change of insulator within one group's values was 0.63 eV off, against 1.03 eV for predicting no change, but among the metal oxides alone it was hardly better than predicting no change. Barriers for electrons failed the same check (1.6 eV off, no better than no change), and oxynitrides, the interface's own dipole and the other properties are unchecked.", "properties": {"barrier for holes": {"bar": "missed, with an error in a change of 0.63 eV, where 0.5 was allowed and predicting no change gives 1.03", "least_change_taken_as_resolved": "0.65 eV"}}, "failed": {"barrier for electrons": "an error in a change of 1.63 eV, against a bar of 0.50 and 1.60 for predicting no change"}}, "caveats": ["The hybrid's gaps of these glasses can miss those of real films by about 2 eV either way. Silica's is 9.9 eV against a measured 8.9 (Afanas'ev and Stesmans, 2000), and MgO's barriers on GaN are 2.3 eV for holes and 0.1 for electrons, against a measured 1.2 and 2.8 (Supardan and colleagues, 2019)."], "caution": "Some of these results are doubtful; see the notes after them.", "quench_ps": 13.8, "barriers_ev": {"electrons": 3.481, "holes": 1.755}, "r2scan_gap_at_one_k_point_ev": 2.32, "largest_force_left_ev_angstrom": 0.153, "structure_from_learned_potential": {"lattice_angstrom": [[9.567, 5.524, 0.0], [-9.567, 5.524, 0.0], [0.0, 0.0, 47.305]], "sites_fractional": [["Ga", 0.9899, 0.4984, 0.5927], ["Ga", 0.1593, 0.8332, 0.5941], ["Ga", 0.9993, 0.0089, 0.592], ["Ga", 0.1656, 0.3379, 0.5953], ["Ga", 0.3386, 0.668, 0.5948], ["Ga", 0.3323, 0.1614, 0.5938], ["Ga", 0.4979, 0.4974, 0.5912], ["Ga", 0.6648, 0.8433, 0.5897], ["Ga", 0.5035, 0.0074, 0.5919], ["Ga", 0.6644, 0.341, 0.5914], ["Ga", 0.8276, 0.6772, 0.5945], ["Ga", 0.838, 0.17, 0.5897], ["N", 0.165, 0.6653, 0.5823], ["N", 0.3296, 0.9953, 0.5793], ["N", 0.1708, 0.1734, 0.5807], ["N", 0.3317, 0.4988, 0.5798], ["N", 0.4938, 0.8376, 0.5786], ["N", 0.4945, 0.33, 0.5788], ["N", 0.6607, 0.6695, 0.5792], ["N", 0.8342, 0.0038, 0.5771], ["N", 0.671, 0.1758, 0.579], ["N", 0.829, 0.511, 0.5795], ["N", 0.9946, 0.8378, 0.5793], ["N", 0.0034, 0.3396, 0.5788], ["Ga", 0.1671, 0.6669, 0.5395], ["Ga", 0.3324, 0.999, 0.5383], ["Ga", 0.1678, 0.1683, 0.5389], ["Ga", 0.3324, 0.4994, 0.5385], ["Ga", 0.4981, 0.8334, 0.5378], ["Ga", 0.4986, 0.3323, 0.5377], ["Ga", 0.6666, 0.6668, 0.538], ["Ga", 0.834, 0.0003, 0.5368], ["Ga", 0.6671, 0.1677, 0.5377], ["Ga", 0.8331, 0.5022, 0.5382], ["Ga", 0.999, 0.8336, 0.5384], ["Ga", 0.0017, 0.3347, 0.5379], ["N", 0.0, 0.5, 0.5247], ["N", 0.1667, 0.8333, 0.5247], ["N", 0.0, 0.0, 0.5247], ["N", 0.1667, 0.3333, 0.5247], ["N", 0.3333, 0.6667, 0.5247], ["N", 0.3333, 0.1667, 0.5247], ["N", 0.5, 0.5, 0.5247], ["N", 0.6667, 0.8333, 0.5247], ["N", 0.5, 0.0, 0.5247], ["N", 0.6667, 0.3333, 0.5247], ["N", 0.8333, 0.6667, 0.5247], ["N", 0.8333, 0.1667, 0.5247], ["Ga", 0.0, 0.5, 0.4833], ["Ga", 0.1667, 0.8333, 0.4833], ["Ga", 0.0, 0.0, 0.4833], ["Ga", 0.1667, 0.3333, 0.4833], ["Ga", 0.3333, 0.6667, 0.4833], ["Ga", 0.3333, 0.1667, 0.4833], ["Ga", 0.5, 0.5, 0.4833], ["Ga", 0.6667, 0.8333, 0.4833], ["Ga", 0.5, 0.0, 0.4833], ["Ga", 0.6667, 0.3333, 0.4833], ["Ga", 0.8333, 0.6667, 0.4833], ["Ga", 0.8333, 0.1667, 0.4833], ["N", 0.1667, 0.6667, 0.4698], ["N", 0.3333, 1.0, 0.4698], ["N", 0.1667, 0.1667, 0.4698], ["N", 0.3333, 0.5, 0.4698], ["N", 0.5, 0.8333, 0.4698], ["N", 0.5, 0.3333, 0.4698], ["N", 0.6667, 0.6667, 0.4698], ["N", 0.8333, 1.0, 0.4698], ["N", 0.6667, 0.1667, 0.4698], ["N", 0.8333, 0.5, 0.4698], ["N", 0.0, 0.8333, 0.4698], ["N", 1.0, 0.3333, 0.4698], ["Ga", 0.1667, 0.6667, 0.4284], ["Ga", 0.3333, 1.0, 0.4284], ["Ga", 0.1667, 0.1667, 0.4284], ["Ga", 0.3333, 0.5, 0.4284], ["Ga", 0.5, 0.8333, 0.4284], ["Ga", 0.5, 0.3333, 0.4284], ["Ga", 0.6667, 0.6667, 0.4284], ["Ga", 0.8333, 1.0, 0.4284], ["Ga", 0.6667, 0.1667, 0.4284], ["Ga", 0.8333, 0.5, 0.4284], ["Ga", 0.0, 0.8333, 0.4284], ["Ga", 1.0, 0.3333, 0.4284], ["N", 0.0, 0.5, 0.4149], ["N", 0.1667, 0.8333, 0.4149], ["N", 0.0, 0.0, 0.4149], ["N", 0.1667, 0.3333, 0.4149], ["N", 0.3333, 0.6667, 0.4149], ["N", 0.3333, 0.1667, 0.4149], ["N", 0.5, 0.5, 0.4149], ["N", 0.6667, 0.8333, 0.4149], ["N", 0.5, 0.0, 0.4149], ["N", 0.6667, 0.3333, 0.4149], ["N", 0.8333, 0.6667, 0.4149], ["N", 0.8333, 0.1667, 0.4149], ["Ga", 0.0, 0.5, 0.3735], ["Ga", 0.1667, 0.8333, 0.3735], ["Ga", 0.0, 0.0, 0.3735], ["Ga", 0.1667, 0.3333, 0.3735], ["Ga", 0.3333, 0.6667, 0.3735], ["Ga", 0.3333, 0.1667, 0.3735], ["Ga", 0.5, 0.5, 0.3735], ["Ga", 0.6667, 0.8333, 0.3735], ["Ga", 0.5, 0.0, 0.3735], ["Ga", 0.6667, 0.3333, 0.3735], ["Ga", 0.8333, 0.6667, 0.3735], ["Ga", 0.8333, 0.1667, 0.3735], ["N", 0.1667, 0.6667, 0.36], ["N", 0.3333, 1.0, 0.36], ["N", 0.1667, 0.1667, 0.36], ["N", 0.3333, 0.5, 0.36], ["N", 0.5, 0.8333, 0.36], ["N", 0.5, 0.3333, 0.36], ["N", 0.6667, 0.6667, 0.36], ["N", 0.8333, 1.0, 0.36], ["N", 0.6667, 0.1667, 0.36], ["N", 0.8333, 0.5, 0.36], ["N", 0.0, 0.8333, 0.36], ["N", 1.0, 0.3333, 0.36], ["H", 0.3333, 1.0, 0.3384], ["H", 0.1667, 0.1667, 0.3384], ["H", 0.3333, 0.5, 0.3384], ["H", 0.5, 0.8333, 0.3384], ["H", 0.6667, 0.6667, 0.3384], ["H", 0.6667, 0.1667, 0.3384], ["H", 0.8333, 0.5, 0.3384], ["H", 0.0, 0.8333, 0.3384], ["H", 1.0, 0.3333, 0.3384], ["Ga", 0.0059, 0.4993, 1.0], ["Ga", 0.1724, 0.8323, 0.0009], ["Ga", 0.0077, 1.0, 0.9983], ["Ga", 0.165, 0.3288, 0.0026], ["Ga", 0.3336, 0.661, 0.9999], ["Ga", 0.334, 0.1665, 0.0016], ["Ga", 0.5005, 0.4952, 1.0], ["Ga", 0.6647, 0.8311, 0.0011], ["Ga", 0.5023, 0.9969, 0.0001], ["Ga", 0.6654, 0.3284, 0.0008], ["Ga", 0.8319, 0.6686, 1.0], ["Ga", 0.8381, 0.1688, 0.0006], ["N", 0.1695, 0.6654, 0.0144], ["N", 0.3375, 0.0016, 0.0134], ["N", 0.1683, 0.1629, 0.015], ["N", 0.335, 0.4955, 0.0136], ["N", 0.4995, 0.8309, 0.0142], ["N", 0.5014, 0.3304, 0.0152], ["N", 0.6655, 0.6638, 0.0138], ["N", 0.8376, 0.9986, 0.012], ["N", 0.6679, 0.1639, 0.0138], ["N", 0.834, 0.5, 0.011], ["N", 0.0019, 0.8301, 0.0127], ["N", 0.0003, 0.3325, 0.0155], ["Ga", 0.1673, 0.6663, 0.055], ["Ga", 0.3343, 0.0006, 0.0549], ["Ga", 0.1667, 0.1658, 0.0555], ["Ga", 0.334, 0.4997, 0.0549], ["Ga", 0.4996, 0.833, 0.055], ["Ga", 0.5, 0.3331, 0.0555], ["Ga", 0.6662, 0.6659, 0.055], ["Ga", 0.8347, 0.0003, 0.0542], ["Ga", 0.6667, 0.1661, 0.0549], ["Ga", 0.8337, 0.5001, 0.0541], ["Ga", 0.0005, 0.8334, 0.0545], ["Ga", 0.9999, 0.3333, 0.0557], ["N", 0.0, 0.5, 0.0684], ["N", 0.1667, 0.8333, 0.0684], ["N", 0.0, 0.0, 0.0684], ["N", 0.1667, 0.3333, 0.0684], ["N", 0.3333, 0.6667, 0.0684], ["N", 0.3333, 0.1667, 0.0684], ["N", 0.5, 0.5, 0.0684], ["N", 0.6667, 0.8333, 0.0684], ["N", 0.5, 0.0, 0.0684], ["N", 0.6667, 0.3333, 0.0684], ["N", 0.8333, 0.6667, 0.0684], ["N", 0.8333, 0.1667, 0.0684], ["Ga", 0.0, 0.5, 0.1098], ["Ga", 0.1667, 0.8333, 0.1098], ["Ga", 0.0, 0.0, 0.1098], ["Ga", 0.1667, 0.3333, 0.1098], ["Ga", 0.3333, 0.6667, 0.1098], ["Ga", 0.3333, 0.1667, 0.1098], ["Ga", 0.5, 0.5, 0.1098], ["Ga", 0.6667, 0.8333, 0.1098], ["Ga", 0.5, 0.0, 0.1098], ["Ga", 0.6667, 0.3333, 0.1098], ["Ga", 0.8333, 0.6667, 0.1098], ["Ga", 0.8333, 0.1667, 0.1098], ["N", 0.1667, 0.6667, 0.1233], ["N", 0.3333, 1.0, 0.1233], ["N", 0.1667, 0.1667, 0.1233], ["N", 0.3333, 0.5, 0.1233], ["N", 0.5, 0.8333, 0.1233], ["N", 0.5, 0.3333, 0.1233], ["N", 0.6667, 0.6667, 0.1233], ["N", 0.8333, 1.0, 0.1233], ["N", 0.6667, 0.1667, 0.1233], ["N", 0.8333, 0.5, 0.1233], ["N", 0.0, 0.8333, 0.1233], ["N", 1.0, 0.3333, 0.1233], ["Ga", 0.1667, 0.6667, 0.1647], ["Ga", 0.3333, 1.0, 0.1647], ["Ga", 0.1667, 0.1667, 0.1647], ["Ga", 0.3333, 0.5, 0.1647], ["Ga", 0.5, 0.8333, 0.1647], ["Ga", 0.5, 0.3333, 0.1647], ["Ga", 0.6667, 0.6667, 0.1647], ["Ga", 0.8333, 1.0, 0.1647], ["Ga", 0.6667, 0.1667, 0.1647], ["Ga", 0.8333, 0.5, 0.1647], ["Ga", 0.0, 0.8333, 0.1647], ["Ga", 1.0, 0.3333, 0.1647], ["N", 0.0, 0.5, 0.1782], ["N", 0.1667, 0.8333, 0.1782], ["N", 0.0, 0.0, 0.1782], ["N", 0.1667, 0.3333, 0.1782], ["N", 0.3333, 0.6667, 0.1782], ["N", 0.3333, 0.1667, 0.1782], ["N", 0.5, 0.5, 0.1782], ["N", 0.6667, 0.8333, 0.1782], ["N", 0.5, 0.0, 0.1782], ["N", 0.6667, 0.3333, 0.1782], ["N", 0.8333, 0.6667, 0.1782], ["N", 0.8333, 0.1667, 0.1782], ["Ga", 0.0, 0.5, 0.2196], ["Ga", 0.1667, 0.8333, 0.2196], ["Ga", 0.0, 0.0, 0.2196], ["Ga", 0.1667, 0.3333, 0.2196], ["Ga", 0.3333, 0.6667, 0.2196], ["Ga", 0.3333, 0.1667, 0.2196], ["Ga", 0.5, 0.5, 0.2196], ["Ga", 0.6667, 0.8333, 0.2196], ["Ga", 0.5, 0.0, 0.2196], ["Ga", 0.6667, 0.3333, 0.2196], ["Ga", 0.8333, 0.6667, 0.2196], ["Ga", 0.8333, 0.1667, 0.2196], ["N", 0.1667, 0.6667, 0.2331], ["N", 0.3333, 1.0, 0.2331], ["N", 0.1667, 0.1667, 0.2331], ["N", 0.3333, 0.5, 0.2331], ["N", 0.5, 0.8333, 0.2331], ["N", 0.5, 0.3333, 0.2331], ["N", 0.6667, 0.6667, 0.2331], ["N", 0.8333, 1.0, 0.2331], ["N", 0.6667, 0.1667, 0.2331], ["N", 0.8333, 0.5, 0.2331], ["N", 0.0, 0.8333, 0.2331], ["N", 1.0, 0.3333, 0.2331], ["H", 0.3333, 1.0, 0.2547], ["H", 0.1667, 0.1667, 0.2547], ["H", 0.3333, 0.5, 0.2547], ["H", 0.5, 0.8333, 0.2547], ["H", 0.6667, 0.6667, 0.2547], ["H", 0.6667, 0.1667, 0.2547], ["H", 0.8333, 0.5, 0.2547], ["H", 0.0, 0.8333, 0.2547], ["H", 1.0, 0.3333, 0.2547], ["O", 0.719, 0.4312, 0.795], ["O", 0.8533, 0.9327, 0.8933], ["O", 0.5279, 0.6949, 0.8471], ["B", 0.8572, 0.0392, 0.9102], ["Hf", 0.3885, 0.8056, 0.9375], ["B", 0.7698, 0.5563, 0.8087], ["B", 0.32, 0.3215, 0.8525], ["O", 0.6065, 0.2876, 0.9616], ["O", 0.3255, 0.4723, 0.7265], ["O", 0.4068, 0.1833, 0.7035], ["Hf", 0.2485, 0.9597, 0.7601], ["B", 0.5008, 0.324, 0.9599], ["O", 0.4749, 0.0683, 0.7468], ["B", 0.2818, 0.4284, 0.8925], ["O", 0.8964, 0.4286, 0.628], ["O", 0.716, 0.8425, 0.6808], ["O", 0.8271, 0.762, 0.7596], ["B", 0.4049, 0.0544, 0.6426], ["B", 0.2157, 0.3557, 0.7159], ["O", 0.0596, 0.8195, 0.7694], ["O", 0.3686, 0.3939, 0.8783], ["O", 0.6487, 0.8084, 0.9624], ["O", 0.3574, 0.9732, 0.6656], ["O", 0.9987, 0.6945, 0.9528], ["O", 0.6091, 0.7186, 0.7439], ["B", 0.8083, 0.6577, 0.8545], ["O", 0.3815, 0.1011, 0.868], ["O", 0.7601, 0.7146, 0.8739], ["O", 0.9493, 0.6977, 0.8545], ["O", 0.7763, 0.0837, 0.6774], ["O", 0.1108, 0.832, 0.6308], ["O", 0.9808, 0.1421, 0.9202], ["B", 0.571, 0.4031, 0.6449], ["O", 0.6104, 0.2112, 0.6843], ["B", 0.2233, 0.7095, 0.7222], ["B", 0.6887, 0.9486, 0.6867], ["O", 0.6907, 0.9851, 0.854], ["O", 0.6097, 0.1396, 0.8643], ["Hf", 0.4409, 0.0118, 0.7038], ["Hf", 0.2603, 0.538, 0.6641], ["O", 0.4727, 0.8, 0.902], ["O", 0.6519, 0.8633, 0.6271], ["B", 0.2738, 0.1213, 0.8762], ["B", 0.0294, 0.561, 0.7536], ["O", 0.3481, 0.1287, 0.6315], ["B", 0.9814, 0.6051, 0.8653], ["O", 0.3566, 0.3881, 0.8275], ["O", 0.1315, 0.2852, 0.9652], ["O", 0.3576, 0.6569, 0.962], ["B", 0.7055, 0.7514, 0.9468], ["Hf", 0.9856, 0.8674, 0.6522], ["B", 0.9121, 0.7305, 0.9404], ["O", 0.7335, 0.0354, 0.9142], ["O", 0.108, 0.5721, 0.6517], ["O", 0.5225, 0.9871, 0.9607], ["O", 0.151, 0.3461, 0.6349], ["Hf", 0.6642, 0.1493, 0.9362], ["O", 0.8857, 0.6732, 0.8], ["O", 0.3603, 0.2139, 0.961], ["O", 0.4623, 0.608, 0.6798], ["Hf", 0.4534, 0.6743, 0.719], ["Hf", 0.9969, 0.186, 0.6598], ["O", 0.144, 0.2379, 0.7321], ["O", 0.2561, 0.1445, 0.763], ["B", 0.5736, 0.1588, 0.7656], ["O", 0.1161, 0.5662, 0.7753], ["O", 0.7181, 0.5624, 0.8354], ["O", 0.8888, 0.4938, 0.7575], ["Hf", 0.4651, 0.5812, 0.8143], ["O", 0.1902, 0.7252, 0.9211], ["B", 0.6856, 0.7014, 0.7642], ["O", 0.5645, 0.9142, 0.7013], ["Hf", 0.0227, 0.3421, 0.9393], ["B", 0.6017, 0.0318, 0.8483], ["B", 0.2581, 0.6296, 0.7724], ["O", 0.9292, 0.3462, 0.67], ["O", 0.682, 0.2823, 0.756], ["O", 0.2644, 0.8599, 0.7226], ["O", 0.3175, 0.7036, 0.7471], ["O", 0.3876, 0.6434, 0.6312], ["O", 0.5306, 0.0656, 0.6304], ["B", 0.9837, 0.4563, 0.6508], ["Hf", 0.171, 0.1608, 0.9367], ["O", 0.0472, 0.4918, 0.9633], ["Hf", 0.6112, 0.7049, 0.6493], ["O", 0.622, 0.6256, 0.7879], ["O", 0.2334, 0.8381, 0.9637], ["O", 0.541, 0.3824, 0.673], ["O", 0.8053, 0.7148, 0.6341], ["B", 0.1367, 0.7478, 0.9445], ["O", 0.2188, 0.3689, 0.9171], ["O", 0.8382, 0.2047, 0.9625], ["O", 0.6403, 0.3438, 0.6317], ["O", 0.1152, 0.0112, 0.7275], ["O", 0.9243, 0.7714, 0.9134], ["O", 0.038, 0.4414, 0.8982], ["O", 0.8705, 0.491, 0.8791], ["O", 0.0006, 0.0362, 0.631], ["O", 0.5153, 0.1248, 0.9096], ["B", 0.5177, 0.2641, 0.6879], ["O", 0.0066, 0.8343, 0.6926], ["O", 0.569, 0.1232, 0.7933], ["O", 0.3406, 0.6217, 0.7921], ["O", 0.2814, 0.6752, 0.6978], ["O", 0.8251, 0.3297, 0.918], ["O", 0.8476, 0.1634, 0.6282], ["O", 0.2587, 0.5268, 0.8781], ["B", 0.9008, 0.4182, 0.8977], ["O", 0.8042, 0.7148, 0.9586], ["B", 0.1764, 0.1417, 0.7414], ["B", 0.821, 0.7898, 0.9004], ["B", 0.0465, 0.9637, 0.7024], ["Hf", 0.6255, 0.821, 0.8782], ["O", 0.1099, 0.6156, 0.863], ["B", 0.9236, 0.7506, 0.776], ["Hf", 0.7326, 0.224, 0.6507], ["O", 0.5383, 0.4933, 0.6307], ["O", 0.0281, 0.0489, 0.6833], ["O", 0.5325, 0.4585, 0.9629], ["O", 0.6913, 0.7371, 0.9182], ["O", 0.2176, 0.0933, 0.9023], ["O", 0.1673, 0.351, 0.6883], ["O", 0.4937, 0.959, 0.8297], ["B", 0.1432, 0.5364, 0.8798], ["B", 0.4608, 0.0052, 0.806], ["O", 0.2328, 0.1805, 0.855], ["B", 0.4998, 0.1215, 0.881], ["B", 0.7669, 0.4033, 0.7704], ["O", 0.0814, 0.6175, 0.7279], ["O", 0.0591, 0.0016, 0.9614], ["O", 0.3316, 0.9374, 0.7948]]}, "structure_after_r2scan": {"lattice_angstrom": [[9.567, 5.524, 0.0], [-9.567, 5.524, 0.0], [0.0, 0.0, 47.305]], "sites_fractional": [["Ga", 0.9933, 0.4982, 0.5929], ["Ga", 0.1623, 0.8331, 0.5945], ["Ga", 0.0017, 0.0074, 0.5924], ["Ga", 0.1687, 0.3373, 0.5952], ["Ga", 0.3424, 0.667, 0.5948], ["Ga", 0.3351, 0.1606, 0.5943], ["Ga", 0.5, 0.4961, 0.5917], ["Ga", 0.6675, 0.8432, 0.5897], ["Ga", 0.5069, 0.0072, 0.5922], ["Ga", 0.667, 0.3396, 0.5913], ["Ga", 0.8308, 0.676, 0.5943], ["Ga", 0.8413, 0.1693, 0.5898], ["N", 0.168, 0.6651, 0.5825], ["N", 0.3327, 0.9952, 0.5796], ["N", 0.1732, 0.172, 0.5808], ["N", 0.3346, 0.4981, 0.5796], ["N", 0.4966, 0.8375, 0.5786], ["N", 0.4971, 0.3292, 0.5789], ["N", 0.663, 0.6687, 0.5794], ["N", 0.8374, 0.0033, 0.5771], ["N", 0.6741, 0.1753, 0.5789], ["N", 0.832, 0.5096, 0.5796], ["N", 0.9976, 0.8372, 0.5794], ["N", 0.0063, 0.3397, 0.5788], ["Ga", 0.1676, 0.667, 0.5396], ["Ga", 0.3328, 0.999, 0.5386], ["Ga", 0.1682, 0.1682, 0.539], ["Ga", 0.3328, 0.4993, 0.5385], ["Ga", 0.4984, 0.8335, 0.5378], ["Ga", 0.4988, 0.3322, 0.5379], ["Ga", 0.6667, 0.6666, 0.5381], ["Ga", 0.8345, 0.0003, 0.5369], ["Ga", 0.6675, 0.1677, 0.5377], ["Ga", 0.8334, 0.5021, 0.5382], ["Ga", 0.9994, 0.8337, 0.5385], ["Ga", 0.0021, 0.3348, 0.538], ["N", 0.0, 0.5, 0.5247], ["N", 0.1667, 0.8333, 0.5247], ["N", 0.0, 0.0, 0.5247], ["N", 0.1667, 0.3333, 0.5247], ["N", 0.3333, 0.6667, 0.5247], ["N", 0.3333, 0.1667, 0.5247], ["N", 0.5, 0.5, 0.5247], ["N", 0.6667, 0.8333, 0.5247], ["N", 0.5, 0.0, 0.5247], ["N", 0.6667, 0.3333, 0.5247], ["N", 0.8333, 0.6667, 0.5247], ["N", 0.8333, 0.1667, 0.5247], ["Ga", 0.0, 0.5, 0.4833], ["Ga", 0.1667, 0.8333, 0.4833], ["Ga", 0.0, 0.0, 0.4833], ["Ga", 0.1667, 0.3333, 0.4833], ["Ga", 0.3333, 0.6667, 0.4833], ["Ga", 0.3333, 0.1667, 0.4833], ["Ga", 0.5, 0.5, 0.4833], ["Ga", 0.6667, 0.8333, 0.4833], ["Ga", 0.5, 0.0, 0.4833], ["Ga", 0.6667, 0.3333, 0.4833], ["Ga", 0.8333, 0.6667, 0.4833], ["Ga", 0.8333, 0.1667, 0.4833], ["N", 0.1667, 0.6667, 0.4698], ["N", 0.3333, 1.0, 0.4698], ["N", 0.1667, 0.1667, 0.4698], ["N", 0.3333, 0.5, 0.4698], ["N", 0.5, 0.8333, 0.4698], ["N", 0.5, 0.3333, 0.4698], ["N", 0.6667, 0.6667, 0.4698], ["N", 0.8333, 1.0, 0.4698], ["N", 0.6667, 0.1667, 0.4698], ["N", 0.8333, 0.5, 0.4698], ["N", 0.0, 0.8333, 0.4698], ["N", 1.0, 0.3333, 0.4698], ["Ga", 0.1667, 0.6667, 0.4284], ["Ga", 0.3333, 1.0, 0.4284], ["Ga", 0.1667, 0.1667, 0.4284], ["Ga", 0.3333, 0.5, 0.4284], ["Ga", 0.5, 0.8333, 0.4284], ["Ga", 0.5, 0.3333, 0.4284], ["Ga", 0.6667, 0.6667, 0.4284], ["Ga", 0.8333, 1.0, 0.4284], ["Ga", 0.6667, 0.1667, 0.4284], ["Ga", 0.8333, 0.5, 0.4284], ["Ga", 0.0, 0.8333, 0.4284], ["Ga", 1.0, 0.3333, 0.4284], ["N", 0.0, 0.5, 0.4149], ["N", 0.1667, 0.8333, 0.4149], ["N", 0.0, 0.0, 0.4149], ["N", 0.1667, 0.3333, 0.4149], ["N", 0.3333, 0.6667, 0.4149], ["N", 0.3333, 0.1667, 0.4149], ["N", 0.5, 0.5, 0.4149], ["N", 0.6667, 0.8333, 0.4149], ["N", 0.5, 0.0, 0.4149], ["N", 0.6667, 0.3333, 0.4149], ["N", 0.8333, 0.6667, 0.4149], ["N", 0.8333, 0.1667, 0.4149], ["Ga", 0.0, 0.5, 0.3735], ["Ga", 0.1667, 0.8333, 0.3735], ["Ga", 0.0, 0.0, 0.3735], ["Ga", 0.1667, 0.3333, 0.3735], ["Ga", 0.3333, 0.6667, 0.3735], ["Ga", 0.3333, 0.1667, 0.3735], ["Ga", 0.5, 0.5, 0.3735], ["Ga", 0.6667, 0.8333, 0.3735], ["Ga", 0.5, 0.0, 0.3735], ["Ga", 0.6667, 0.3333, 0.3735], ["Ga", 0.8333, 0.6667, 0.3735], ["Ga", 0.8333, 0.1667, 0.3735], ["N", 0.1667, 0.6667, 0.36], ["N", 0.3333, 1.0, 0.36], ["N", 0.1667, 0.1667, 0.36], ["N", 0.3333, 0.5, 0.36], ["N", 0.5, 0.8333, 0.36], ["N", 0.5, 0.3333, 0.36], ["N", 0.6667, 0.6667, 0.36], ["N", 0.8333, 1.0, 0.36], ["N", 0.6667, 0.1667, 0.36], ["N", 0.8333, 0.5, 0.36], ["N", 0.0, 0.8333, 0.36], ["N", 1.0, 0.3333, 0.36], ["H", 0.3333, 1.0, 0.3384], ["H", 0.1667, 0.1667, 0.3384], ["H", 0.3333, 0.5, 0.3384], ["H", 0.5, 0.8333, 0.3384], ["H", 0.6667, 0.6667, 0.3384], ["H", 0.6667, 0.1667, 0.3384], ["H", 0.8333, 0.5, 0.3384], ["H", 0.0, 0.8333, 0.3384], ["H", 1.0, 0.3333, 0.3384], ["Ga", 0.0032, 0.4991, 0.0], ["Ga", 0.1696, 0.8325, 0.0007], ["Ga", 0.0032, 0.9989, 0.9986], ["Ga", 0.1616, 0.3285, 0.0023], ["Ga", 0.3325, 0.6637, 0.999], ["Ga", 0.331, 0.1652, 0.0015], ["Ga", 0.4989, 0.4951, 0.0001], ["Ga", 0.6618, 0.8298, 0.001], ["Ga", 0.5013, 0.9955, 0.0008], ["Ga", 0.6615, 0.3264, 0.0001], ["Ga", 0.8299, 0.6677, 0.9998], ["Ga", 0.8332, 0.1679, 0.0001], ["N", 0.1673, 0.6656, 0.0141], ["N", 0.3356, 0.0009, 0.0134], ["N", 0.1659, 0.1627, 0.0148], ["N", 0.3326, 0.4963, 0.0129], ["N", 0.4979, 0.8295, 0.0147], ["N", 0.4989, 0.3296, 0.015], ["N", 0.664, 0.6628, 0.0139], ["N", 0.8342, 0.9985, 0.012], ["N", 0.6656, 0.1647, 0.0141], ["N", 0.8305, 0.4985, 0.0109], ["N", 0.9991, 0.8296, 0.0129], ["N", 0.9968, 0.3314, 0.0152], ["Ga", 0.1672, 0.6664, 0.0548], ["Ga", 0.3341, 0.0005, 0.0548], ["Ga", 0.1665, 0.166, 0.0553], ["Ga", 0.3336, 0.5001, 0.0544], ["Ga", 0.4993, 0.8326, 0.0552], ["Ga", 0.4999, 0.333, 0.0554], ["Ga", 0.6661, 0.6659, 0.055], ["Ga", 0.834, 0.0003, 0.0541], ["Ga", 0.6666, 0.1665, 0.055], ["Ga", 0.833, 0.4998, 0.054], ["Ga", 0.0, 0.8331, 0.0545], ["Ga", 0.9993, 0.3331, 0.0555], ["N", 0.0, 0.5, 0.0684], ["N", 0.1667, 0.8333, 0.0684], ["N", 0.0, 0.0, 0.0684], ["N", 0.1667, 0.3333, 0.0684], ["N", 0.3333, 0.6667, 0.0684], ["N", 0.3333, 0.1667, 0.0684], ["N", 0.5, 0.5, 0.0684], ["N", 0.6667, 0.8333, 0.0684], ["N", 0.5, 0.0, 0.0684], ["N", 0.6667, 0.3333, 0.0684], ["N", 0.8333, 0.6667, 0.0684], ["N", 0.8333, 0.1667, 0.0684], ["Ga", 0.0, 0.5, 0.1098], ["Ga", 0.1667, 0.8333, 0.1098], ["Ga", 0.0, 0.0, 0.1098], ["Ga", 0.1667, 0.3333, 0.1098], ["Ga", 0.3333, 0.6667, 0.1098], ["Ga", 0.3333, 0.1667, 0.1098], ["Ga", 0.5, 0.5, 0.1098], ["Ga", 0.6667, 0.8333, 0.1098], ["Ga", 0.5, 0.0, 0.1098], ["Ga", 0.6667, 0.3333, 0.1098], ["Ga", 0.8333, 0.6667, 0.1098], ["Ga", 0.8333, 0.1667, 0.1098], ["N", 0.1667, 0.6667, 0.1233], ["N", 0.3333, 1.0, 0.1233], ["N", 0.1667, 0.1667, 0.1233], ["N", 0.3333, 0.5, 0.1233], ["N", 0.5, 0.8333, 0.1233], ["N", 0.5, 0.3333, 0.1233], ["N", 0.6667, 0.6667, 0.1233], ["N", 0.8333, 1.0, 0.1233], ["N", 0.6667, 0.1667, 0.1233], ["N", 0.8333, 0.5, 0.1233], ["N", 0.0, 0.8333, 0.1233], ["N", 1.0, 0.3333, 0.1233], ["Ga", 0.1667, 0.6667, 0.1647], ["Ga", 0.3333, 1.0, 0.1647], ["Ga", 0.1667, 0.1667, 0.1647], ["Ga", 0.3333, 0.5, 0.1647], ["Ga", 0.5, 0.8333, 0.1647], ["Ga", 0.5, 0.3333, 0.1647], ["Ga", 0.6667, 0.6667, 0.1647], ["Ga", 0.8333, 1.0, 0.1647], ["Ga", 0.6667, 0.1667, 0.1647], ["Ga", 0.8333, 0.5, 0.1647], ["Ga", 0.0, 0.8333, 0.1647], ["Ga", 1.0, 0.3333, 0.1647], ["N", 0.0, 0.5, 0.1782], ["N", 0.1667, 0.8333, 0.1782], ["N", 0.0, 0.0, 0.1782], ["N", 0.1667, 0.3333, 0.1782], ["N", 0.3333, 0.6667, 0.1782], ["N", 0.3333, 0.1667, 0.1782], ["N", 0.5, 0.5, 0.1782], ["N", 0.6667, 0.8333, 0.1782], ["N", 0.5, 0.0, 0.1782], ["N", 0.6667, 0.3333, 0.1782], ["N", 0.8333, 0.6667, 0.1782], ["N", 0.8333, 0.1667, 0.1782], ["Ga", 0.0, 0.5, 0.2196], ["Ga", 0.1667, 0.8333, 0.2196], ["Ga", 0.0, 0.0, 0.2196], ["Ga", 0.1667, 0.3333, 0.2196], ["Ga", 0.3333, 0.6667, 0.2196], ["Ga", 0.3333, 0.1667, 0.2196], ["Ga", 0.5, 0.5, 0.2196], ["Ga", 0.6667, 0.8333, 0.2196], ["Ga", 0.5, 0.0, 0.2196], ["Ga", 0.6667, 0.3333, 0.2196], ["Ga", 0.8333, 0.6667, 0.2196], ["Ga", 0.8333, 0.1667, 0.2196], ["N", 0.1667, 0.6667, 0.2331], ["N", 0.3333, 1.0, 0.2331], ["N", 0.1667, 0.1667, 0.2331], ["N", 0.3333, 0.5, 0.2331], ["N", 0.5, 0.8333, 0.2331], ["N", 0.5, 0.3333, 0.2331], ["N", 0.6667, 0.6667, 0.2331], ["N", 0.8333, 1.0, 0.2331], ["N", 0.6667, 0.1667, 0.2331], ["N", 0.8333, 0.5, 0.2331], ["N", 0.0, 0.8333, 0.2331], ["N", 1.0, 0.3333, 0.2331], ["H", 0.3333, 1.0, 0.2547], ["H", 0.1667, 0.1667, 0.2547], ["H", 0.3333, 0.5, 0.2547], ["H", 0.5, 0.8333, 0.2547], ["H", 0.6667, 0.6667, 0.2547], ["H", 0.6667, 0.1667, 0.2547], ["H", 0.8333, 0.5, 0.2547], ["H", 0.0, 0.8333, 0.2547], ["H", 1.0, 0.3333, 0.2547], ["O", 0.7182, 0.4504, 0.7903], ["O", 0.8467, 0.923, 0.8942], ["O", 0.5261, 0.7082, 0.8448], ["B", 0.8473, 0.027, 0.9112], ["Hf", 0.3775, 0.8193, 0.9353], ["B", 0.7543, 0.5855, 0.8006], ["B", 0.3251, 0.3248, 0.8535], ["O", 0.596, 0.2828, 0.961], ["O", 0.3506, 0.4721, 0.7256], ["O", 0.4275, 0.1844, 0.705], ["Hf", 0.2751, 0.9629, 0.7611], ["B", 0.4921, 0.3212, 0.9597], ["O", 0.5021, 0.0713, 0.747], ["B", 0.264, 0.4255, 0.8923], ["O", 0.9073, 0.4326, 0.6289], ["O", 0.7378, 0.8432, 0.6791], ["O", 0.8601, 0.7701, 0.755], ["B", 0.4159, 0.0574, 0.643], ["B", 0.2386, 0.3556, 0.7155], ["O", 0.0872, 0.8205, 0.7699], ["O", 0.3569, 0.3944, 0.8797], ["O", 0.6398, 0.7995, 0.9628], ["O", 0.3725, 0.9785, 0.6664], ["O", 0.9866, 0.6883, 0.9532], ["O", 0.637, 0.7301, 0.7419], ["B", 0.7876, 0.6565, 0.8518], ["O", 0.3686, 0.0908, 0.8734], ["O", 0.7411, 0.7066, 0.8731], ["O", 0.9227, 0.6822, 0.8525], ["O", 0.797, 0.085, 0.6775], ["O", 0.1173, 0.8367, 0.6312], ["O", 0.9673, 0.1361, 0.9208], ["B", 0.5792, 0.4004, 0.6451], ["O", 0.6292, 0.2137, 0.6846], ["B", 0.2428, 0.7083, 0.723], ["B", 0.7089, 0.9482, 0.6856], ["O", 0.6858, 0.9968, 0.8578], ["O", 0.5936, 0.1218, 0.8813], ["Hf", 0.4612, 0.012, 0.7041], ["Hf", 0.2743, 0.5372, 0.6642], ["O", 0.4572, 0.7915, 0.9007], ["O", 0.66, 0.8656, 0.6271], ["B", 0.2602, 0.1163, 0.8773], ["B", 0.0528, 0.5578, 0.7551], ["O", 0.3582, 0.1315, 0.632], ["B", 0.9554, 0.592, 0.864], ["O", 0.3779, 0.3943, 0.8292], ["O", 0.1174, 0.2812, 0.9653], ["O", 0.3483, 0.6732, 0.9612], ["B", 0.6921, 0.7404, 0.9467], ["Hf", 0.9891, 0.8653, 0.6532], ["B", 0.8957, 0.7157, 0.9399], ["O", 0.7202, 0.0155, 0.9159], ["O", 0.1237, 0.5736, 0.6513], ["O", 0.527, 0.9842, 0.9626], ["O", 0.1607, 0.3454, 0.6347], ["Hf", 0.6517, 0.1355, 0.9346], ["O", 0.895, 0.6878, 0.7987], ["O", 0.3504, 0.2123, 0.9609], ["O", 0.4779, 0.6095, 0.679], ["Hf", 0.4728, 0.6744, 0.7184], ["Hf", 0.0107, 0.1848, 0.6604], ["O", 0.169, 0.2387, 0.7319], ["O", 0.2781, 0.1457, 0.7636], ["B", 0.6014, 0.1669, 0.7652], ["O", 0.1425, 0.5532, 0.7752], ["O", 0.6984, 0.5846, 0.83], ["O", 0.9156, 0.5011, 0.7612], ["Hf", 0.4969, 0.5824, 0.815], ["O", 0.1754, 0.7271, 0.9203], ["B", 0.7204, 0.7129, 0.76], ["O", 0.5837, 0.9128, 0.6999], ["Hf", 0.0085, 0.3377, 0.9389], ["B", 0.6019, 0.052, 0.8569], ["B", 0.2839, 0.6182, 0.7715], ["O", 0.946, 0.3474, 0.6699], ["O", 0.7073, 0.2906, 0.7554], ["O", 0.2882, 0.8597, 0.7235], ["O", 0.3398, 0.7015, 0.7471], ["O", 0.3988, 0.642, 0.6306], ["O", 0.5396, 0.0668, 0.6303], ["B", 0.9988, 0.4585, 0.651], ["Hf", 0.1586, 0.1581, 0.9373], ["O", 0.0346, 0.4859, 0.963], ["Hf", 0.6215, 0.7046, 0.6482], ["O", 0.6614, 0.6329, 0.7845], ["O", 0.2208, 0.8439, 0.963], ["O", 0.5522, 0.3799, 0.6733], ["O", 0.8119, 0.7113, 0.6338], ["B", 0.1247, 0.749, 0.9441], ["O", 0.2019, 0.3675, 0.9172], ["O", 0.8214, 0.1978, 0.962], ["O", 0.6495, 0.3427, 0.6316], ["O", 0.1435, 0.0135, 0.727], ["O", 0.904, 0.7495, 0.9126], ["O", 0.0181, 0.4361, 0.898], ["O", 0.8464, 0.4793, 0.8785], ["O", 0.0054, 0.0336, 0.6314], ["O", 0.4419, 0.0412, 0.9185], ["B", 0.5351, 0.2649, 0.6886], ["O", 0.0232, 0.8336, 0.693], ["O", 0.5992, 0.1375, 0.7933], ["O", 0.3722, 0.6075, 0.7893], ["O", 0.2972, 0.672, 0.698], ["O", 0.8049, 0.3225, 0.9179], ["O", 0.8572, 0.1646, 0.628], ["O", 0.2361, 0.5175, 0.8768], ["B", 0.8805, 0.4111, 0.8974], ["O", 0.7905, 0.7034, 0.9583], ["B", 0.2016, 0.1429, 0.7412], ["B", 0.8039, 0.7757, 0.9001], ["B", 0.0693, 0.9648, 0.7025], ["Hf", 0.6158, 0.8196, 0.8787], ["O", 0.0853, 0.6051, 0.8621], ["B", 0.9491, 0.7591, 0.7745], ["Hf", 0.7478, 0.2288, 0.6506], ["O", 0.5443, 0.4894, 0.631], ["O", 0.047, 0.0496, 0.6836], ["O", 0.5232, 0.4554, 0.9628], ["O", 0.6755, 0.726, 0.918], ["O", 0.1922, 0.088, 0.902], ["O", 0.1859, 0.3516, 0.6883], ["O", 0.5081, 0.0247, 0.8362], ["B", 0.1206, 0.5274, 0.8788], ["B", 0.4874, 0.0354, 0.8083], ["O", 0.2393, 0.1829, 0.8547], ["B", 0.4584, 0.0809, 0.8908], ["B", 0.7825, 0.415, 0.77], ["O", 0.1017, 0.6181, 0.7294], ["O", 0.0469, 0.9981, 0.9614], ["O", 0.3612, 0.9525, 0.7964]]}, "definitions": "The barrier for holes is the channel's valence edge less the insulator's, and that for electrons is the insulator's conduction edge less the channel's. By our own rule, the glass's valence edge passes over one filled level for every 20 anions, which in oxides usually puts it 0.2 to 0.7 eV under the highest, and with nitrogen can put it further. Its conduction edge passes over up to as many empty levels that are spread over fewer than ten atoms.", "notes_on_the_results": {"known_limit": "Against 12 measured cases on GaN and SiC, ten of this method's conduction edges were within about 0.8 eV, as often high as low. MgO's was about 3 eV too low, and that of an oxide of Al and Ti 1.5 eV too high. So a change in the barrier for electrons between insulators was no better than predicting none. "}, "run_times": ["r²SCAN and HSE06 on the channel's crystal (4 atoms): 11 s on 16 vCPUs (Intel Xeon).", "melt, quench and vibrations of the glass with PET-MAD, 6 runs (114 atoms): 2,106 to 2,471 s each on 4 vCPUs (AMD EPYC).", "r²SCAN relaxation of the glass in the DFT code, 6 runs (114 atoms): 298 to 547 s each on 16 vCPUs (AMD EPYC).", "levels of the glass in the DFT code, once with HSE06 and twice with dielectric-dependent PBE0, 6 runs (114 atoms): 301 to 802 s each on 16 vCPUs (AMD EPYC, Intel Xeon).", "melt and quench of the insulator on the channel with PET-MAD, 10 runs (299 atoms): 786 to 2,031 s each on 16 vCPUs (AMD EPYC, Intel Xeon).", "r²SCAN relaxation of the stack in the DFT code, 10 runs (389 atoms): 421 to 1,405 s each on 16 vCPUs (AMD EPYC, Intel Xeon)."]}